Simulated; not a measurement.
{"formula": "Mg5Sn4Bi", "space_group": "P4/mmm", "property": "relaxed structure and formation energy", "method": {"name": "r²SCAN", "program": "dft", "known_error": "On alloys and other crystals with few anions or none in our tests, it missed measured formation enthalpies by 0.05 eV per atom and volumes by 1.5% on average. Its competing phases and elements may have used any of our builds. Put on one zero, their energies agreed within 0.13 meV per atom in nine of ten, but about one magnetic run in fifty ended in another state."}, "notes": ["A learned potential took the relaxation's first steps, and DFT finished it. No distortion of lower symmetry was looked for, except any that an order of spins or orbitals brings, so the crystal may be unstable against one.", "The values with spin–orbit coupling rest on a further run, with no atom moved. All the others leave it out.", "The hull is built from a list of measured and predicted phases of these elements, in the same method. Most of those were relaxed by a learned potential and then loosely by DFT, which in a few left the potential's cell as it was.", "Without spin–orbit coupling, which lowers free atoms of Tl, Pb, Bi and Po, the cohesive energy is too high.", "The states at the Fermi level are averaged over about 0.1 eV.", "A label such as Mg1 counts that element's sites, in the structure's order.", "The formation energy is relative to hcp Mg, grey Sn and rhombohedral Bi.", "Our list of phases has no other structure of this formula, so none was compared.", "r²SCAN puts grey tin, the reference for Sn, about 0.1 eV per atom too far below white tin, the metal (against the real difference in Mehl et al., arXiv:2010.07168). So a metal's formation energy can be about 0.1 eV too high for each Sn atom, as our fit to measured intermetallics also finds, with a wide scatter. That changes its energy above the hull only where elemental Sn is a competing phase."], "values": {"formation_energy_eV_per_atom": -0.069, "energy_above_hull_meV_per_atom": 149, "cohesive_energy_eV_per_atom": 2.46, "band_gap_eV": 0.0, "states_at_fermi_level_per_eV_per_atom": 0.37, "unenhanced_sommerfeld_coefficient_mJ_per_K2_per_mol_of_atoms": 0.88, "density_g_per_cm3": 5.54, "volume_Å3_per_atom": 24.12, "magnetic_order": "none", "formation_energy_with_spin_orbit_eV_per_atom": -0.062, "band_gap_with_spin_orbit_eV": 0.0, "states_at_fermi_level_with_spin_orbit_per_eV_per_atom": 0.38, "dimensions_of_bonding": 3, "is_polar": false, "nearest_neighbours_Å": {"Mg–Sn": 3.15, "Mg–Bi": 3.29}, "neighbours": {"Mg1": "8 Sn at 3.17 Å and 4 Mg at 3.37 Å", "Mg2": "8 Sn (4 at 3.17 and 4 at 3.18 Å) and 4 Mg at 3.37 Å", "Mg3": "4 Sn at 3.15 Å, 4 Bi at 3.29 Å and 4 Mg at 3.37 Å", "Sn1": "8 Mg at 3.17 Å and 4 Sn at 3.37 Å [cuboctahedron]", "Sn2": "8 Mg (4 at 3.15 and 4 at 3.18 Å) and 4 Sn at 3.37 Å [cuboctahedron]", "Bi": "8 Mg at 3.29 Å and 4 Bi at 3.37 Å [cuboctahedron]"}, "lowest_mixture_of_other_formulas": [{"formula": "Mg2Sn", "space_group": "Fm-3m", "share_of_atoms": 0.525, "formation_energy_eV_per_atom": -0.26, "structure_is_from": "the Materials Project"}, {"formula": "Mg3Bi2", "space_group": "Ia-3", "share_of_atoms": 0.25, "formation_energy_eV_per_atom": -0.324, "structure_is_from": "the Materials Project"}, {"formula": "Sn", "share_of_atoms": 0.225}], "energy_above_that_mixture_meV_per_atom": 149}, "structure": {"cell": {"a": 3.373, "c": 21.204}, "sites": [["Mg", "1a", 0, 0, 0], ["Mg", "2g", 0, 0, 0.1971], ["Mg", "2g", 0, 0, 0.3929], ["Sn", "2h", 0.5, 0.5, 0.0986], ["Sn", "2h", 0.5, 0.5, 0.296], ["Bi", "1d", 0.5, 0.5, 0.5]], "relaxed_in": "r²SCAN", "before_relaxation": {"source": "a calculated one from the Alexandria database", "space_group": "P4/mmm", "cell": {"a": 3.434, "c": 20.947}, "sites": [["Mg", "1a", 0, 0, 0], ["Mg", "2g", 0, 0, 0.1963], ["Mg", "2g", 0, 0, 0.3912], ["Sn", "2h", 0.5, 0.5, 0.0983], ["Sn", "2h", 0.5, 0.5, 0.2951], ["Bi", "1d", 0.5, 0.5, 0.5]]}}, "notes_on_the_results": {"notes": ["No lower state came from starting with parallel or opposed spins."]}, "run_times": {"relaxation_and_ground_state": ["The learned potential PET-MAD, first guess at the structure, which DFT may not use (10 atoms): 10 s on 4 vCPUs (Intel Xeon).", "r²SCAN single point, 10 runs: from 6 s (10 atoms, 162 k-points, light settings) to 28 s (10 atoms, 484 k-points) on 4 vCPUs (AMD EPYC), summing to 2.9 min.", "r²SCAN single point (20 atoms, 81 k-points, spin-polarised, light settings): 10 s on 16 vCPUs (AMD EPYC).", "r²SCAN relaxation, 2 runs (10 atoms): 9 s (162 k-points, 4 steps) and 15 s (484 k-points, 5 steps) on 16 vCPUs (AMD EPYC).", "r²SCAN single point with band energies (10 atoms, 196 k-points, bands at 120 k-points): 11 s on 16 vCPUs (AMD EPYC).", "r²SCAN single point with density of states (10 atoms, 98 k-points, 784-point k-mesh for the density of states): 22 s on 4 vCPUs (AMD EPYC).", "r²SCAN+SOC single point with density of states (10 atoms, 98 k-points, 784-point k-mesh for the density of states): 19 s on 16 vCPUs (AMD EPYC).", "Together these used 31 vCPU-minutes."]}}